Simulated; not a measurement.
{"formula": "InBi", "space_group": "Immm", "property": "optical response and colour of a metal", "method": {"name": "r²SCAN+rVV10", "program": "dft", "known_error": "In our tests on 21 metals, its reflectance near 633 nm missed the measured one by 4 percentage points in the median, but by 19 to 28 in copper, TiN and AuAl₂, and in an earlier test by 38 in VN."}, "notes": ["The spectrum is that of independent particles, without local fields or spin–orbit coupling. The free electrons' damping isn't calculated, but taken as 0.1 eV. The transitions between bands are smeared by 0.1 eV, and their lifetimes, which would smooth peaks and dips, are left out.", "A reflectance is a flat surface's at normal incidence, and the colour is that of its mirror reflection in daylight. They and ε are means over polarisations. The film is free-standing and has that mean ε, and the sunlight is AM1.5G. The sphere is far smaller than the wavelength, and a value for a range is a mean over photon energy.", "The lowest plasmon is taken as the first energy at which ε₁ rises through zero with an ε₂ under 2, or under 5 if that zero is sharp. The strongest peak of energy loss can lie far higher. Over 8 eV ε₁ often grazes zero, so the plasmon can be many eV wide, and another zero could have counted. Its energy hasn't been tested against measurement."], "caution": "The crystal's structure or ground state is in some doubt; see the notes after the results.", "structure": {"cell": {"a": 3.355, "b": 5.623, "c": 6.215}, "sites": [["In", "2a", 0, 0, 0], ["Bi", "2c", 0.5, 0.5, 0]], "relaxed_in": "r²SCAN+rVV10", "starting_structure": "a calculated one from the Alexandria database"}, "values": {"unscreened_plasma_energy_of_free_electrons_eV": 7.93, "least_unscreened_plasma_energy_over_polarisations_eV": 7.68, "polarisation_of_plasmon_and_onset": "none, as they are those of the mean ε", "lowest_plasmon_eV": 12.38, "interband_onset_eV": null, "reflectance_percent": {"450 nm": 82, "550 nm": 80, "633 nm": 78, "650 nm": 77}, "permittivity_at_633_nm": {"ε1": -29, "ε2": 39}, "interband_ε2": {"0.5 eV": 22, "0.75 eV": 28, "1 eV": 34, "1.25 eV": 39, "1.5 eV": 48, "2 eV": 35, "3 eV": 8.1, "5 eV": 3.2}, "plasmonic_quality_−ε1/ε2_at_633_nm": 0.75, "colour_CIELAB": {"L*": 92, "a*": -1, "b*": -2, "C*": 2}, "sunlight_absorbed_by_an_opaque_piece_percent": 22, "daylight_through_a_10_nm_film_percent": 11, "width_of_hyperbolic_range_eV": 0.0, "absorption_of_a_small_sphere_in_water_um2_per_um3": {"400 to 700 nm": 6.4, "700 to 1350 nm": 2.9}, "mean_interband_ε2_from_800_to_2500_nm": 35}, "ground_state": {"method": "r²SCAN+rVV10", "program": "dft", "energy_above_hull_meV_per_atom": 35, "magnetic_order": "none"}, "notes_on_the_results": {"notes": ["The free electrons' plasma energy is 7.93 eV (7.9 along a, 7.7 along b and 8.2 along c). With the transitions between bands, the lowest plasmon lies at 12.38 eV, where the mean ε₁ rises through zero and ε₂, with the free electrons' part, is 0.43.", "Up to 8 eV, the mean ε₂ of the transitions between bands has local peaks of 50 at 1.6 eV and 4.4 at 5.4 eV. It is already over 1 at 0.3 eV, the lowest energy that is looked at, so no onset is given. A clear window, in which it stays under 1 just above the plasmon, is looked for only where the plasmon lies under 5 eV.", "Between 0.5 and 5 eV, a small sphere of it in water absorbs with its most prominent peak at 4.77 eV, where its cross-section for each volume is 180 μm² per μm³ and ε is −3.1 + 2.0i for the polarisation that absorbs most. The sphere's plasmon needs ε₁ near −3.5 and a small ε₂.", "The remaining notes are on the crystal's structure and ground state.", "The crystal lies 35 meV per atom above another structure of this formula, one from the Materials Project in space group F-43m.", "Another structure of this formula, a measured one (COD 9008957) in space group P4/nmm, lies 22 meV per atom below the crystal."]}, "run_times": {"this_property": ["r²SCAN+rVV10 single point with independent-particle optics (2 atoms, 1,215 k-points, 32 bands, k·p interpolation between the k-points): 27 s on 4 vCPUs (Intel Xeon)."]}}